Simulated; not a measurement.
{"formula": "Ba2CuF6", "space_group": "I4/mmm", "property": "infrared spectrum", "method": {"name": "r²SCAN, from the harmonic vibrations at Γ and the Born charges, with those charges from Berry phases, and with the electronic permittivity in HSE06", "program": "dft", "known_error": "In our tests of r²SCAN on 200 measured infrared and Raman lines of 41 crystals, half of the frequencies were within 1.6% and nine in ten within 7%, soft ones worst, but no intensity was compared with a measurement; none of those tests was on a magnet."}, "notes": ["In our tests HSE06's electronic permittivity was 5% below the measured one in MnO, and 7 to 25% below PBEsol+U's in four oxides.", "By symmetry, the optical modes are 2A1g + B1g + 3Eg, seen in Raman spectra alone; 4A2u + 5Eu, seen in infrared spectra alone; and B2u, seen in neither.", "Only a few kinds of bond are examined in naming a mode's motion, so it may also stretch others.", "The magnetic order has less symmetry than the atoms, and the modes are averaged over its domains, so any splitting that it causes is left out.", "The lines are at their harmonic, transverse frequencies. Stability away from Γ wasn't calculated. Intensities are areas, averaged over directions and for a mole of the formula as it's written. A relative one has the largest as 100, and is null where symmetry forbids the line. Brackets give the direction of the field that is absorbed. Only the main shares of the kinetic energy are given.", "The remaining notes are on the crystal's structure and ground state.", "A measured crystal that otherwise matches it is reported with a distortion to a lower symmetry, which the calculated one lacks.", "A real form can lie above another if it is made at high pressure or temperature. DFT can also misrank two forms, as r²SCAN puts rutile above anatase, and hcp Co above bcc.", "r²SCAN can choose the wrong magnetic order, or give one to a crystal that really has none."], "caution": "The crystal's structure or ground state is in some doubt; see the notes after the results.", "values": {"infrared_active_lines": 9, "strongest_line_cm-1": 204, "its_intensity_km_per_mol": 822, "total_intensity_km_per_mol": 1982, "highest_polar_longitudinal_frequency_cm-1": 581, "lines": [{"frequency_cm-1": 74, "symmetry": "Eu (⊥ c)", "relative_intensity": 32, "raman_active": false, "kinetic_energy": "F 50%, Ba 28%, Cu 22%"}, {"frequency_cm-1": 78, "symmetry": "Eg", "relative_intensity": null, "raman_active": true, "kinetic_energy": "Ba 98%"}, {"frequency_cm-1": 86, "symmetry": "A2u (∥ c)", "relative_intensity": 18, "raman_active": false, "kinetic_energy": "F 42%, Ba 34%, Cu 25%"}, {"frequency_cm-1": 129, "symmetry": "Eu (⊥ c)", "relative_intensity": 0, "raman_active": false, "kinetic_energy": "F 82%, Cu 15%"}, {"frequency_cm-1": 147, "symmetry": "A1g", "relative_intensity": null, "raman_active": true, "kinetic_energy": "Ba 99%"}, {"frequency_cm-1": 158, "symmetry": "B2u", "relative_intensity": null, "raman_active": false, "kinetic_energy": "F 100%"}, {"frequency_cm-1": 161, "symmetry": "Eg", "relative_intensity": null, "raman_active": true, "kinetic_energy": "F 99%"}, {"frequency_cm-1": 204, "symmetry": "Eu (⊥ c)", "relative_intensity": 100, "raman_active": false, "kinetic_energy": "F 72%, Cu 24%"}, {"frequency_cm-1": 229, "symmetry": "A2u (∥ c)", "relative_intensity": 18, "raman_active": false, "kinetic_energy": "F 73%, Cu 27%"}, {"frequency_cm-1": 232, "symmetry": "B1g", "relative_intensity": null, "raman_active": true, "kinetic_energy": "F 100%"}, {"frequency_cm-1": 232, "symmetry": "Eu (⊥ c)", "relative_intensity": 0, "raman_active": false, "kinetic_energy": "F 80%, Cu 17%"}, {"frequency_cm-1": 280, "symmetry": "Eg", "relative_intensity": null, "raman_active": true, "kinetic_energy": "F 99%"}, {"frequency_cm-1": 312, "symmetry": "A2u (∥ c)", "relative_intensity": 25, "raman_active": false, "kinetic_energy": "F 94%"}, {"frequency_cm-1": 376, "symmetry": "Eu (⊥ c)", "relative_intensity": 27, "raman_active": false, "kinetic_energy": "F 92%", "motion": "stretches Cu–F"}, {"frequency_cm-1": 480, "symmetry": "A1g", "relative_intensity": null, "raman_active": true, "kinetic_energy": "F 99%", "motion": "stretches Cu–F"}, {"frequency_cm-1": 550, "symmetry": "A2u (∥ c)", "relative_intensity": 21, "raman_active": false, "kinetic_energy": "F 66%, Cu 34%", "motion": "stretches Cu–F"}]}, "structure": {"cell": {"a": 4.181, "c": 15.354}, "sites": [["Ba", "4e", 0, 0, 0.352], ["Cu", "2a", 0, 0, 0], ["F", "4c", 0, 0.5, 0], ["F", "4d", 0, 0.5, 0.25], ["F", "4e", 0, 0, 0.1206]], "relaxed_in": "r²SCAN", "starting_structure": "a calculated one from the Materials Project"}, "ground_state": {"method": "r²SCAN", "program": "dft", "energy_above_hull_meV_per_atom": 12, "magnetic_order": "antiferromagnetic"}, "notes_on_the_results": {"notes": ["The Born charges, as means over directions and each element's atoms, are 2.70 for Ba, 2.06 for Cu and −1.24 for F. A line's dipole needn't follow from the mean Born charges, since their principal values run from −1.67 to −0.97 for F.", "The remaining notes are on the crystal's structure and ground state.", "The crystal lies 12 meV per atom above another structure of this formula, a measured one (COD 7221242) in space group Cmce.", "Without a U, the gap in r²SCAN of a compound with moments on an open d shell can be several times too narrow."]}, "run_times": {"this_property": ["r²SCAN finite-difference Γ-point phonons with their ground state, 2 runs (18 atoms, spin-polarised): 25 min (96 k-points) and 57 min (392 k-points) on 16 vCPUs (AMD EPYC).", "r²SCAN single point with Berry-phase polarisation, 19 runs (18 atoms, 405 k-points, spin-polarised): 2.9 to 9.0 min each on 16 vCPUs (AMD EPYC), summing to 96 min.", "HSE06 single point (18 atoms, 36 k-points, spin-polarised): 51 s on 16 vCPUs (AMD EPYC).", "HSE06 DFPT permittivity and Born charges with their ground state (18 atoms, 36 k-points, spin-polarised): 22 min on 32 vCPUs (AMD EPYC).", "Together these used 59 vCPU-hours."]}}